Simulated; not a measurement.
{"material": "Ag(111) on HfO₂(001) (baddeleyite structure)", "family": "metal films on oxides and halides", "design": {"metal": "Ag(111)", "substrate": "HfO2(001)"}, "interface": "Ag(111) on HfO₂(001) (baddeleyite structure)", "metal_structure": "fcc", "model": "A clean film on a clean face, at 0 K. It is strained to a common cell with at least six of its atoms to a layer, and never to a smaller one or a multiple of that, even where the two lattices match, so it usually meets the face at many different sites. The work of adhesion is the work to part them, or twice the metal's surface energy if that is less. The contact angle follows from it by the Young–Dupré equation.", "method": "r²SCAN+rVV10 with PAW at 450 eV, in the DFT code. The learned potential PET-MAD searched for the face's reconstruction and the film's placing, and DFT relaxed the lowest that it found, with the ceramic's lower half held and the film's outer layers rigid. There is no dipole correction. Each material's crystal and surface energy, and an insulator's band edges, were calculated once beforehand, and aren't among this design's timed runs.", "check_against_measurements": {"summary": "The work of adhesion was compared with published wetting, mostly read at second hand (Harding 1970, Ogino 1973, Li 1992, Gladkikh 2015, and others). Nearly all is of liquid drops, whose works were divided by 0.78, the median ratio of the liquids' measured tensions to the calculated surface energies. On 46 pairs, changes were 0.73 J/m² off, against 0.84 for predicting none, but changes of substrate alone were no better than predicting none, and Fe, Co and Ni on silica came out about 1 J/m² too low. So the least change is supported only for a change of metal. A single contact angle, fitted to all pairs, does better, at 0.60. Pairs that reacted in the laboratory were left out, though some are allowed here, such as Ti on MgO. The angle was not scored, and the height and the barrier are unchecked. Three pairs that were found later, on Y₂O₃ and BaTiO₃, were missed by 0.4 to 0.6 J/m², and leave those figures nearly as they are. Only 16 of the listed crystals were compared, so the rest are unchecked, as are films of Sb, Bi and compounds.", "properties": {"work of adhesion": {"bar": "missed, with an error in a change of 0.73 J/m² where at most 0.45 was allowed, and 73% of signs right where 80% were needed", "least_change_taken_as_resolved": "0.8 J/m²"}}, "failed": {"a work of adhesion's change between two substrates": "an error in a change of 0.68 J/m², against a bar of 0.45 and 0.60 for predicting no change"}}, "known_limit": "The work to part is the strained film's, while the metal's surface energy is the unstrained one. The contact angle, the cap on the work of adhesion and any interface energy therefore mix the two, and may be biased where the strain changes the film's area by over 5%, as it does in this cell. The size of that bias wasn't calculated.", "work_of_adhesion_J_per_m2": 0.8, "work_to_part_J_per_m2": 0.8, "work_to_part_before_sides_relax_J_per_m2": 0.89, "work_to_part_by_PET_MAD_J_per_m2": 0.56, "given_back_as_sides_relax_J_per_m2": {"film": 0.01, "ceramic": 0.07}, "contact_angle_degrees": 111, "metal_surface_energy_J_per_m2": 1.24, "ceramic_surface_energy_mean_of_both_faces_J_per_m2": 2.01, "first_layer_above_highest_ceramic_atom_angstrom": 2.07, "first_layer_to_nearest_ceramic_atom": {"Ag–O": {"least_angstrom": 2.25, "mean_angstrom": 2.7, "film_atoms": 10, "film_atoms_near_the_least": 5, "near_means_within_angstrom": 0.35}, "Ag–Hf": {"least_angstrom": 3.17, "mean_angstrom": 3.42, "film_atoms": 10, "film_atoms_near_the_least": 5, "near_means_within_angstrom": 0.35}}, "in_the_top_angstrom_of_a_cell_of_the_bare_face": "2 O and 1 Hf", "area_angstrom2": 79.2, "film_principal_strains": [0.0603, 0.0386], "angle_as_laid_between_film_shortest_in_plane_bond_and_face_shortest_repeat_degrees": 0.0, "k_mesh": [5, 2, 1], "electron_barrier_with_HSE06_edges_eV": 1.62, "ceramic_HSE06_gap_on_its_mesh_eV": 5.71, "barrier_range_over_the_middle_atoms_eV": 0.51, "barrier_definition": "The bulk's HSE06 conduction edge, lined up on the electrostatic potential at the slab's middle atoms, less the slab's r²SCAN+rVV10 Fermi level. The range is the span of those atoms' line-ups. That span is between single sites of a thin, relaxed slab, and isn't the mean's error. In 173 test designs the innermost atoms alone moved the mean by at most about 0.25 eV.", "bulk_HSE06_and_r2SCAN_edges_seconds_on_16_CPUs": 60, "crystals": ["HfO₂ is indexed in P21/c, with a = 5.092 Å, b = 5.184 Å, c = 5.259 Å, β = 99.3°, as DFT relaxed it."], "structure_relaxed_by_PET_MAD": {"cell_angstrom": [[0.0, 5.184, 0.0], [-15.277, 0.0, 0.0], [0.0, 0.0, 30.06]], "elements": ["O", "O", "O", "O", "O", "O", "Hf", "Hf", "Hf", "Hf", "Hf", "Hf", "O", "O", "O", "O", "O", "O", "O", "O", "O", "O", "O", "O", "Hf", "Hf", "Hf", "Hf", "Hf", "Hf", "O", "O", "O", "O", "O", "O", "O", "O", "O", "O", "O", "O", "Hf", "Hf", "Hf", "Hf", "Hf", "Hf", "O", "O", "O", "O", "O", "O", "O", "O", "O", "O", "O", "O", "Hf", "Hf", "Hf", "Hf", "Hf", "Hf", "O", "O", "O", "O", "O", "O", "Ag", "Ag", "Ag", "Ag", "Ag", "Ag", "Ag", "Ag", "Ag", "Ag", "Ag", "Ag", "Ag", "Ag", "Ag", "Ag", "Ag", "Ag", "Ag", "Ag", "Ag", "Ag", "Ag", "Ag", "Ag", "Ag", "Ag", "Ag", "Ag", "Ag", "Ag", "Ag", "Ag", "Ag", "Ag", "Ag", "Ag", "Ag", "Ag", "Ag"], "positions_angstrom": [[-8.697, 1.514, 5.5], [-3.605, 1.514, 5.5], [-13.789, 1.514, 5.5], [-6.39, 4.166, 5.854], [-1.298, 4.166, 5.854], [-11.482, 4.166, 5.854], [-9.917, 0.239, 6.414], [-4.824, 0.239, 6.414], [-15.009, 0.239, 6.414], [-7.562, 2.762, 6.657], [-2.47, 2.762, 6.657], [-12.654, 2.762, 6.657], [-6.056, 1.546, 7.155], [-0.964, 1.546, 7.155], [-11.149, 1.546, 7.155], [-9.146, 3.871, 7.583], [-4.054, 3.871, 7.583], [-14.238, 3.871, 7.583], [-8.776, 1.202, 8.057], [-3.684, 1.202, 8.057], [-13.869, 1.202, 8.057], [-6.828, 3.508, 8.587], [-1.736, 3.508, 8.587], [-11.92, 3.508, 8.587], [-5.155, 2.372, 8.974], [-0.063, 2.372, 8.974], [-10.248, 2.372, 8.974], [-8.012, 4.947, 9.362], [-2.92, 4.947, 9.362], [-13.104, 4.947, 9.362], [-6.357, 0.927, 9.732], [-1.264, 0.927, 9.732], [-11.449, 0.927, 9.732], [-9.597, 3.844, 10.377], [-4.505, 3.844, 10.377], [-14.69, 3.844, 10.377], [-9.124, 1.318, 10.712], [-4.027, 1.317, 10.712], [-14.218, 1.318, 10.726], [-7.238, 4.231, 11.233], [-2.142, 4.224, 11.231], [-12.334, 4.232, 11.24], [-5.601, 0.215, 11.606], [-0.512, 0.211, 11.614], [-10.694, 0.216, 11.607], [-8.456, 2.82, 11.996], [-3.36, 2.814, 11.999], [-13.55, 2.823, 12.008], [-6.79, 1.651, 12.429], [-1.695, 1.642, 12.45], [-11.876, 1.657, 12.431], [-9.933, 3.963, 12.942], [-4.84, 3.956, 12.944], [-15.029, 3.961, 12.962], [-9.526, 1.31, 13.462], [-4.449, 1.303, 13.451], [-14.63, 1.308, 13.497], [-7.552, 3.654, 13.843], [-2.454, 3.657, 13.844], [-12.658, 3.646, 13.864], [-6.036, 2.418, 14.281], [-0.949, 2.418, 14.31], [-11.122, 2.426, 14.282], [-8.745, 4.983, 14.611], [-3.677, 4.97, 14.601], [-13.854, 4.973, 14.638], [-7.149, 1.013, 15.18], [-2.13, 1.036, 15.196], [-12.237, 1.007, 15.168], [-4.927, 3.658, 15.495], [-15.145, 3.677, 15.534], [-10.026, 3.68, 15.473], [-4.238, 8.865, 17.688], [-2.724, 6.274, 17.593], [-7.354, 8.873, 17.71], [-5.786, 6.258, 17.623], [-10.386, 8.854, 17.699], [-8.85, 6.266, 17.684], [-13.448, 8.864, 17.692], [-11.969, 6.24, 17.578], [-16.496, 8.881, 17.652], [-14.934, 6.277, 17.676], [-4.253, 5.45, 19.888], [-2.731, 8.023, 19.891], [-7.306, 5.441, 19.939], [-5.786, 8.012, 19.922], [-10.418, 5.438, 19.9], [-8.87, 8.027, 19.95], [-13.422, 5.431, 19.928], [-11.905, 7.997, 19.895], [-16.508, 5.437, 19.917], [-14.984, 8.024, 19.946], [-4.271, 7.181, 22.207], [-2.743, 4.589, 22.207], [-7.326, 7.181, 22.207], [-5.799, 4.589, 22.207], [-10.382, 7.181, 22.207], [-8.854, 4.589, 22.207], [-13.437, 7.181, 22.207], [-11.91, 4.589, 22.207], [-16.493, 7.181, 22.207], [-14.965, 4.589, 22.207], [-4.271, 8.909, 24.56], [-2.743, 6.317, 24.56], [-7.326, 8.909, 24.56], [-5.799, 6.317, 24.56], [-10.382, 8.909, 24.56], [-8.854, 6.317, 24.56], [-13.437, 8.909, 24.56], [-11.91, 6.317, 24.56], [-16.492, 8.909, 24.56], [-14.965, 6.317, 24.56]]}, "structure_relaxed_by_DFT": {"cell_angstrom": [[0.0, 5.184, 0.0], [-15.277, 0.0, 0.0], [0.0, 0.0, 30.06]], "elements": ["O", "O", "O", "O", "O", "O", "Hf", "Hf", "Hf", "Hf", "Hf", "Hf", "O", "O", "O", "O", "O", "O", "O", "O", "O", "O", "O", "O", "Hf", "Hf", "Hf", "Hf", "Hf", "Hf", "O", "O", "O", "O", "O", "O", "O", "O", "O", "O", "O", "O", "Hf", "Hf", "Hf", "Hf", "Hf", "Hf", "O", "O", "O", "O", "O", "O", "O", "O", "O", "O", "O", "O", "Hf", "Hf", "Hf", "Hf", "Hf", "Hf", "O", "O", "O", "O", "O", "O", "Ag", "Ag", "Ag", "Ag", "Ag", "Ag", "Ag", "Ag", "Ag", "Ag", "Ag", "Ag", "Ag", "Ag", "Ag", "Ag", "Ag", "Ag", "Ag", "Ag", "Ag", "Ag", "Ag", "Ag", "Ag", "Ag", "Ag", "Ag", "Ag", "Ag", "Ag", "Ag", "Ag", "Ag", "Ag", "Ag", "Ag", "Ag", "Ag", "Ag"], "positions_angstrom": [[-8.697, 1.514, 5.5], [-3.605, 1.514, 5.5], [-13.789, 1.514, 5.5], [-6.39, 4.166, 5.854], [-1.298, 4.166, 5.854], [-11.482, 4.166, 5.854], [-9.917, 0.239, 6.414], [-4.824, 0.239, 6.414], [-15.009, 0.239, 6.414], [-7.562, 2.762, 6.657], [-2.47, 2.762, 6.657], [-12.654, 2.762, 6.657], [-6.056, 1.546, 7.155], [-0.964, 1.546, 7.155], [-11.149, 1.546, 7.155], [-9.146, 3.871, 7.583], [-4.054, 3.871, 7.583], [-14.238, 3.871, 7.583], [-8.776, 1.202, 8.057], [-3.684, 1.202, 8.057], [-13.869, 1.202, 8.057], [-6.828, 3.508, 8.587], [-1.736, 3.508, 8.587], [-11.92, 3.508, 8.587], [-5.155, 2.372, 8.974], [-0.063, 2.372, 8.974], [-10.248, 2.372, 8.974], [-8.012, 4.947, 9.362], [-2.92, 4.947, 9.362], [-13.104, 4.947, 9.362], [-6.357, 0.927, 9.732], [-1.264, 0.927, 9.732], [-11.449, 0.927, 9.732], [-9.597, 3.844, 10.377], [-4.505, 3.844, 10.377], [-14.69, 3.844, 10.377], [-9.127, 1.328, 10.685], [-4.031, 1.327, 10.683], [-14.221, 1.328, 10.697], [-7.254, 4.261, 11.231], [-2.158, 4.255, 11.23], [-12.353, 4.265, 11.241], [-5.6, 0.233, 11.619], [-0.506, 0.226, 11.63], [-10.691, 0.23, 11.625], [-8.466, 2.833, 12.015], [-3.365, 2.827, 12.016], [-13.558, 2.834, 12.029], [-6.771, 1.698, 12.363], [-1.677, 1.686, 12.383], [-11.855, 1.706, 12.364], [-9.959, 3.971, 12.92], [-4.856, 3.978, 12.924], [-15.056, 3.968, 12.944], [-9.517, 1.304, 13.423], [-4.439, 1.31, 13.406], [-14.625, 1.302, 13.448], [-7.589, 3.642, 13.849], [-2.495, 3.642, 13.852], [-12.703, 3.622, 13.876], [-6.043, 2.425, 14.26], [-0.955, 2.42, 14.29], [-11.131, 2.426, 14.26], [-8.762, 4.992, 14.65], [-3.703, 4.977, 14.622], [-13.876, 4.985, 14.673], [-7.102, 0.978, 15.097], [-2.1, 1.002, 15.107], [-12.21, 0.962, 15.07], [-4.963, 3.641, 15.451], [-15.167, 3.638, 15.502], [-10.031, 3.635, 15.426], [-4.213, 8.862, 17.614], [-2.771, 6.251, 17.499], [-7.38, 8.874, 17.621], [-5.797, 6.244, 17.532], [-10.398, 8.851, 17.644], [-8.875, 6.235, 17.561], [-13.424, 8.864, 17.594], [-11.961, 6.231, 17.504], [-16.507, 8.871, 17.561], [-14.902, 6.244, 17.549], [-4.264, 5.45, 19.79], [-2.708, 8.017, 19.795], [-7.305, 5.437, 19.825], [-5.803, 8.007, 19.804], [-10.414, 5.442, 19.809], [-8.86, 8.001, 19.841], [-13.429, 5.416, 19.82], [-11.914, 7.988, 19.804], [-16.488, 5.442, 19.796], [-14.985, 8.002, 19.819], [-4.272, 7.176, 22.064], [-2.744, 4.584, 22.064], [-7.327, 7.176, 22.064], [-5.799, 4.584, 22.064], [-10.382, 7.176, 22.064], [-8.854, 4.584, 22.064], [-13.438, 7.176, 22.064], [-11.91, 4.584, 22.064], [-16.493, 7.176, 22.064], [-14.965, 4.584, 22.064], [-4.271, 8.904, 24.417], [-2.744, 6.312, 24.417], [-7.327, 8.904, 24.417], [-5.799, 6.312, 24.417], [-10.382, 8.904, 24.417], [-8.854, 6.312, 24.417], [-13.438, 8.904, 24.417], [-11.91, 6.312, 24.417], [-16.493, 8.904, 24.417], [-14.965, 6.312, 24.417]]}, "run_times": ["search of a film's placings with PET-MAD (112 atoms): 104 s on 16 vCPUs (AMD EPYC).", "r²SCAN+rVV10 relaxation of a slab, 5 runs (40 to 112 atoms): 61 to 801 s each on 16 vCPUs (AMD EPYC, Intel Xeon).", "r²SCAN+rVV10 levels of a slab (112 atoms): 101 s on 16 vCPUs (AMD EPYC)."]}